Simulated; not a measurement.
{"formula": "Zr3PdPt2In2Ga", "space_group": "Amm2", "property": "electric field gradients and quadrupole couplings", "method": {"name": "r²SCAN", "program": "our DFT code", "known_error": "These runs use's own PAW data, which differ from the ground state's."}, "notes": ["The gradients are for atoms at rest. Vzz is the tensor's principal value of largest size. A coupling is the size of eQVzz/h, for the isotope's tabulated quadrupole moment Q (Stone, IAEA, INDC(NDS)-0833, 2021). A site's number counts its element's sites in the structure's order.", "Spin–orbit coupling is left out, which can move the gradients at and beside Pt and In. In our tests it moved some heavy elements' by next to nothing, and Bi's in Bi₂Se₃ by over half.", "We haven't compared a gradient at Pt with measurement, so the known error doesn't cover it."], "caution": "Some of these results are doubtful; see the notes after them.", "structure": {"cell": {"a": 3.603, "b": 12.807, "c": 7.349}, "sites": [["Zr", "2a", 0, 0, 0], ["Zr", "4d", 0, 0.1974, 0.3806], ["Pd", "2a", 0, 0, 0.5637], ["Pt", "4e", 0.5, 0.1642, 0.0941], ["In", "4e", 0.5, 0.1298, 0.7196], ["Ga", "2b", 0.5, 0, 0.3181]], "relaxed_in": "r²SCAN", "starting_structure": "a calculated one from the Open Quantum Materials Database"}, "values": {"sites": {"Zr1": {"Vzz_1e21_V_per_m2": 7.4, "asymmetry": 0.39, "isotope": "91Zr", "quadrupole_coupling_size_MHz": 31.5, "highest_NQR_line_MHz": 9.18}, "Zr2": {"Vzz_1e21_V_per_m2": 3.89, "asymmetry": 0.95, "isotope": "91Zr", "quadrupole_coupling_size_MHz": 16.6, "highest_NQR_line_MHz": 4.42}, "Pd": {"Vzz_1e21_V_per_m2": 5.73, "asymmetry": 0.05, "isotope": "105Pd", "quadrupole_coupling_size_MHz": 91.4, "highest_NQR_line_MHz": 27.4}, "Pt": {"Vzz_1e21_V_per_m2": 21.9, "asymmetry": 0.23, "Vzz_axis": "along a"}, "In": {"Vzz_1e21_V_per_m2": 4.75, "asymmetry": 1.0, "isotope": "115In", "quadrupole_coupling_size_MHz": 88.6, "highest_NQR_line_MHz": 13.5}, "Ga": {"Vzz_1e21_V_per_m2": 1.71, "asymmetry": 0.44, "isotope": "69Ga", "quadrupole_coupling_size_MHz": 7.05, "highest_NQR_line_MHz": 3.64}}}, "ground_state": {"method": "r²SCAN", "program": "our DFT code", "energy_above_hull_meV_per_atom": 1, "magnetic_order": "none"}, "notes_on_the_results": {"notes": ["By Löwdin's projections in our DFT code, Pt's d orbitals hold 8.90 electrons, and dxy + dx²−y² − (dxz + dyz)/2 − dz² is −0.04, with z along the axis of Vzz. These counts move charge from anions to cations, so they compare only between sites with like neighbours, and to about 0.03 electron. A positive imbalance makes Vzz more positive, but uneven p orbitals, which aren't counted, often outweigh it.", "The gradient at Pd and Pt is what is left of large parts that cancel. In our repeats of gradients over 0.3 × 10²¹ V/m² that passed our other checks, our DFT code's and VASP's sizes differed by over a quarter at 3 of 36 sites of Pd.", "At Zr1, Zr2, Pd, In and Ga, a coarser mesh of k-points may change the gradient by up to a quarter, or by 0.04 × 10²¹ V/m² where it is small.", "Where the asymmetry is near 1, Vzz's sign and axis say little."]}, "run_times": {"this_property": ["Our DFT code, r²SCAN single point with electric field gradients (9 atoms, 2,304 k-points): 2.5 min on 4 vCPUs (Intel Xeon).", "Our DFT code, r²SCAN single point with electric field gradients on a coarser k-mesh as a check (9 atoms, 1,120 k-points): 1.8 min on 4 vCPUs (Intel Xeon).", "Our DFT code, r²SCAN single point (9 atoms, 540 k-points): 62 s on 4 vCPUs (AMD EPYC).", "Together these used 21 vCPU-minutes."]}}